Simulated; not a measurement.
{"formula": "CaGeSiO5", "space_group": "C2/c", "property": "point defect", "of": {"defect": "N on O's site", "site": ["O", "8f", 0.1887, 0.433, 0.9148]}, "method": {"name": "DD-RSH-CAM supercell at one k-point, with the atoms held where r²SCAN left them after a search in PBEsol, and corrected for its size", "program": "VASP 6.6.1, with our DFT code for the band gap and the permittivities, and pydefect 0.10.1 for the correction", "known_error": "Four deep acceptors' levels were 0.4 to 1.2 eV deeper than measured."}, "notes": ["Only the nearest neighbours are listed, so longer bonds may be left out.", "In our tests on nine oxides of Zn, Cd or main-group metals, DD-RSH-CAM's gap was always wider than the measured one, by 0.7 eV on average. So this gap may be too wide, and levels may lie nearer one edge or both than is given.", "The remaining notes are on the crystal's structure and ground state.", "The gap in r²SCAN is typically 20 to 30% too narrow, by our tests."], "caution": "Some of these results are doubtful; see the notes after them.", "structure": {"cell": {"a": 6.483, "b": 8.606, "c": 6.767, "beta": 113.52}, "sites": [["Ca", "4e", 0, 0.3326, 0.25], ["Ge", "4a", 0, 0, 0], ["Si", "4e", 0, 0.6843, 0.25], ["O", "4e", 0, 0.0714, 0.25], ["O", "8f", 0.1014, 0.2063, 0.6121], ["O", "8f", 0.1887, 0.433, 0.9148]], "relaxed_in": "r²SCAN", "starting_structure": "a calculated one from the Open Quantum Materials Database"}, "values": {"host_band_gap_eV": 7.69, "stable_charges": null, "transition_levels": [{"charges": "+3/0", "above_valence_band_eV": null, "below_conduction_band_eV": null}, {"charges": "0/-1", "above_valence_band_eV": 3.91, "below_conduction_band_eV": 3.77}]}, "ground_state": {"method": "r²SCAN", "program": "our DFT code", "energy_above_hull_meV_per_atom": 0, "magnetic_order": "none"}, "notes_on_the_results": {"notes": ["Charges from +3 to −1 were calculated, in a supercell of 80 atoms whose images lie 9.6 Å apart. There, at one mean-value k-point, away from Γ, VASP relaxed 17 defect structures with PBEsol, and then, with r²SCAN, the best at each charge that the defect held. A relaxation stops, often at its first step in the second functional, once it is predicted to gain under 4 meV more in the first or 8 meV in the second, and that gain is counted. One that runs out of steps may have up to 50 meV left. The size correction (after Kumagai and Oba) uses a static permittivity of 9.5 to 11.9 by axis. Of three sites it is on the one that is lowest at a charge of −1, by 0.01 and 0.45 eV in PBEsol. Its other charges were started only there, and on another site its levels may differ.", "VASP then ran DD-RSH-CAM on five of the defect's structures and on the perfect cell, with the atoms held. Those are the states that were stable in r²SCAN or might become so, and the hybrid hasn't tested any other charge. The valence-band top is the perfect cell's highest level, moved by r²SCAN's step from its k-point to the true top, and the gap of 7.7 eV is DD-RSH-CAM's by our DFT code. DD-RSH-CAM's share of exact exchange falls from 100% at short range to 31% at long range, which is the inverse of the crystal's electronic permittivity, and is half way between at 0.3 Å.", "The study in r²SCAN has these doubts. The closed shell at a charge of +1 came out unstable beside a stable open one, from whose structure it wasn't started. So a lower form or spin of it may have been missed, and its energy and levels aren't settled. The hybrid ran only on its structures, so a level beside a charge of +1 isn't settled here either.", "As the Fermi level rises through the gap, the defect's charge seems to go from +3 to 0, then −1. (+3/0) isn't settled, and came out 2.86 eV above the valence-band top and 4.82 eV below the conduction-band bottom. It takes more than one electron at once (negative U), and there the charge +2 lies 0.08 eV higher and +1 lies 0.30 eV higher. (0/−1) lies 3.91 eV above the valence-band top and 3.77 eV below the conduction-band bottom.", "Counting from the valence-band top, the study from r²SCAN's energies, in HSE06's gap of 5.7 eV, has (+3/0) at 1.34 eV; (0/−1) at 2.38 eV. That puts (+3/0) 4.38 eV and (0/−1) 3.34 eV below HSE06's conduction-band bottom. Not all of that study's levels are settled.", "At a charge of −1, it has 1 Si at 1.66 Å, 1 Ge at 1.85 Å and 1 Ca at 2.40 Å, where O had 1 Si at 1.63 Å, 1 Ge at 1.95 Å and 1 Ca at 2.39 Å. At a charge of 0, with one unpaired electron and 82% of the atoms' spin on one N, it has 1 Si at 1.71 Å, 1 Ge at 1.92 Å and 1 Ca at 2.41 Å, where O had 1 Si at 1.63 Å, 1 Ge at 1.95 Å and 1 Ca at 2.39 Å. At a charge of +3, it has 1 O at 1.24 Å and 1 Ca at 2.44 Å, where O had 1 Si at 1.63 Å, 1 Ge at 1.95 Å and 1 Ca at 2.39 Å (of which 1 Ge is now 2.98 Å away and 1 Si is now 1.90 Å away), and lies 0.8 Å off the site, and one Si atom has moved 1.3 Å off its site.", "At a charge of +3, DD-RSH-CAM leaves a force of 1.8 eV/Å, net of any in the perfect cell, on an atom, so that state might gain up to some tenths of an eV by relaxing."]}, "run_times": {"this_property": ["Our DFT code, r²SCAN DFPT permittivity and Born charges with their ground state (16 atoms, 63 k-points, further k-points of its own for the field's response): 14 s on 16 vCPUs (AMD EPYC).", "Our DFT code, RPA@r²SCAN dielectric matrix at one q-point with its ground state (16 atoms, 3 k-points, 722 empty bands, 150 eV screening cutoff): 11 s on 16 vCPUs (AMD EPYC).", "Our DFT code, DD-RSH-CAM single point (16 atoms, 30 k-points): 36 s on 16 vCPUs (AMD EPYC).", "Our DFT code, DD-RSH-CAM's screened stand-in single point with band energies (16 atoms, 30 k-points, bands at 1 k-point): 44 s on 16 vCPUs (AMD EPYC).", "Our DFT code, r²SCAN single point (16 atoms, 63 k-points): 8 s on 4 vCPUs (AMD EPYC).", "Our DFT code, HSE06 single point with band energies (16 atoms, 30 k-points, bands at 1 k-point): 46 s on 16 vCPUs (AMD EPYC).", "Our DFT code, r²SCAN single point with band energies (16 atoms, 135 k-points, bands at 4 k-points): 15 s on 4 vCPUs (AMD EPYC).", "Our DFT code, r²SCAN DFPT Γ-point phonons, permittivity and Born charges with their ground state (16 atoms, 63 k-points, further k-points of its own for the field's response): 18 s on 16 vCPUs (AMD EPYC).", "pydefect, finite-size charge corrections, 22 runs: 2 to 3 s each on 4 vCPUs, summing to 53 s.", "Its runs, timed or not, include those on the perfect crystal, and the semilocal search for the defect's structures."]}}